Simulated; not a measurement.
{"formula": "AuSc4Se3", "space_group": "P2/c", "property": "orbital make-up of the electronic states", "method": {"name": "r²SCAN, with Löwdin's projections of the states", "program": "our DFT code", "known_error": "In our tests on 61 crystals, our DFT code and VASP agreed within 0.05 eV on a centre and 1 point on a share nine times in ten, but another choice of orbitals often changes a share by 10 to 60% of itself, and typically moves a centre by 0.1 eV, or by 0.3 for an early metal's d and 0.7 for a metal's p."}, "notes": ["Our DFT code projects the states on free atoms' orbitals, made orthogonal by Löwdin's method, and our own script averages over energy, so counts and shares are approximate.", "A shell's centre is the mean energy of the middle 80% of its filled states, over all its element's atoms, and its marks are the means around their 10% and 90% points. Its count includes its share of the bonds, so a formally empty shell has one too.", "Energies are from the Fermi level, and states are counted down to −12 eV, or −17 for Sc 3d and Se 4p. A shell may have gaps between its marks, so its centre is a mean and needn't be a level. Weight in a distant band can pull a mark far out, and the centre too.", "Densities of states are of both spins, and are converged to about 5%, except beside narrow peaks and in dips. Those at the Fermi level are averaged over about 0.1 eV, so beside a steep edge they take in its tail.", "The rest of the states lies in shells that aren't named, such as most elements' outer s, or in no orbital, as between the atoms. Most metals' empty p shells aren't projected on, so their neighbours' counts and shares take in part of that weight.", "The d shell of Sc is wide enough to take in part of the neighbours' states, so its weight in the filled states and at the Fermi level can be too high.", "These states are calculated without spin–orbit coupling, which would split Au 5d and Se 4p."], "values": {"filled_shells": {"Au 5d": {"electrons_per_atom": 9.5, "centre_eV": -5.42, "lower_mark_eV": -5.9, "upper_mark_eV": -4.6}, "Sc 3d": {"electrons_per_atom": 1.9, "centre_eV": -2.79, "lower_mark_eV": -7.5, "upper_mark_eV": -0.2}, "Se 4p": {"electrons_per_atom": 4.8, "centre_eV": -4.89, "lower_mark_eV": -6.4, "upper_mark_eV": -3.8}}, "states_at_the_fermi_level_per_eV_per_atom": 0.52, "mean_states_per_eV_per_atom_in_ranges_from_the_fermi_level": {"−1.5 to 0 eV": 0.42, "−0.3 to 0 eV": 0.49, "0 to 0.3 eV": 0.58, "0 to 1.5 eV": 0.85}, "shares_at_the_fermi_level_percent": {"Sc 3d": 80, "Se 4p": 4, "Au 5d": 2, "the rest": 14}, "states_at_the_fermi_level_per_eV_per_atom_of_its_element": {"Au 5d": 0.079, "Sc 3d": 0.84, "Se 4p": 0.051}}, "structure": {"cell": {"a": 6.851, "b": 7.782, "c": 6.617, "beta": 109.24}, "sites": [["Au", "2e", 0, 0.118, 0.25], ["Sc", "4g", 0.2432, 0.3672, 0.4956], ["Sc", "4g", 0.2504, 0.1265, 0.0011], ["Se", "2e", 0, 0.6215, 0.25], ["Se", "2f", 0.5, 0.3823, 0.25], ["Se", "2f", 0.5, 0.8727, 0.25]], "relaxed_in": "r²SCAN", "starting_structure": "a calculated one from the Alexandria database"}, "ground_state": {"method": "r²SCAN", "program": "our DFT code", "energy_above_hull_meV_per_atom": 38, "magnetic_order": "none"}, "notes_on_the_results": {"notes": ["Within 1.5 eV of the Fermi level the density of states, per eV and atom and averaged over about 0.1 eV, is highest (1.83) at the upper end of that range. Unaveraged, it is under 0.002, as in a gap or a very light band, from about −3.18 to −1.23 eV."]}, "run_times": {"this_property": ["Our DFT code, r²SCAN single point with density of states (16 atoms, 180 k-points, 990-point k-mesh for the density of states): 2.2 min on 16 vCPUs (Intel Xeon)."]}}